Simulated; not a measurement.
{"formula": "Mg5ZnN4", "space_group": "Pmmn", "property": "electric field gradients and quadrupole couplings", "method": {"name": "r²SCAN", "program": "dft", "known_error": "In our tests on 74 crystals, 83 quadrupole couplings of various elements lay typically 10% from the measured ones, and within 25% four times in five, though small ones can be far off."}, "notes": ["The gradients are for atoms at rest. Vzz is the tensor's principal value of largest size. A coupling is the size of eQVzz/h, for the isotope's tabulated quadrupole moment Q (Stone, IAEA, INDC(NDS)-0833, 2021). A site's number counts its element's sites in the structure's order.", "The remaining notes are on the crystal's structure and ground state.", "The gap in r²SCAN is typically 20 to 30% too narrow, by our tests."], "caution": "Some of these results are doubtful; see the notes after them.", "values": {"sites": {"Mg1": {"Vzz_1e21_V_per_m2": -0.54, "asymmetry": 0.54, "isotope": "25Mg", "quadrupole_coupling_size_MHz": 2.61, "highest_NQR_line_MHz": 0.744}, "Mg2": {"Vzz_1e21_V_per_m2": 2.46, "asymmetry": 0.89, "isotope": "25Mg", "quadrupole_coupling_size_MHz": 11.8, "highest_NQR_line_MHz": 3.18}, "Zn": {"Vzz_1e21_V_per_m2": -2.32, "asymmetry": 0.85, "isotope": "67Zn", "quadrupole_coupling_size_MHz": 6.83, "highest_NQR_line_MHz": 1.85}, "N1": {"Vzz_1e21_V_per_m2": 1.31, "asymmetry": 0.01, "Vzz_axis": "along its bonds to Mg and Zn", "isotope": "14N", "quadrupole_coupling_size_MHz": 0.649, "highest_NQR_line_MHz": 0.489}, "N2": {"Vzz_1e21_V_per_m2": -2.53, "asymmetry": 0.17, "Vzz_axis": "towards a neighbouring Mg", "isotope": "14N", "quadrupole_coupling_size_MHz": 1.25, "highest_NQR_line_MHz": 0.991}}}, "structure": {"origin_choice": 2, "cell": {"a": 6.704, "b": 7.053, "c": 5.134}, "sites": [["Mg", "2a", 0.25, 0.25, 0.2218], ["Mg", "8g", 0.0025, 0.0497, 0.7488], ["Zn", "2b", 0.25, 0.75, 0.7751], ["N", "4e", 0.25, 0.0013, 0.0022], ["N", "4f", 0.0007, 0.25, 0.4514]], "relaxed_in": "r²SCAN", "starting_structure": "a calculated one from the Alexandria database"}, "ground_state": {"method": "r²SCAN", "program": "dft", "energy_above_hull_meV_per_atom": 98, "magnetic_order": "none"}, "notes_on_the_results": {"notes": ["By Löwdin's projections, N1's p orbital along the axis of Vzz holds 1.65 electrons, and the two across it 1.70 each on average; N2's p orbital along the axis of Vzz holds 1.73 electrons, and the two across it 1.66 each on average. These counts move charge from anions to cations, so they compare only between sites with like neighbours, and to about 0.03 electron. In our tests an imbalance of under 0.2 electron followed the gradient poorly.", "Where the asymmetry is near 1, Vzz's sign and axis say little."]}, "run_times": {"this_property": ["r²SCAN single point with electric field gradients (20 atoms, 160 k-points): 14 s on 4 vCPUs (AMD EPYC).", "r²SCAN single point (20 atoms, 160 k-points): 27 s on 4 vCPUs (AMD EPYC).", "Together these used 2.7 vCPU-minutes."]}}